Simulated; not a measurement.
{"formula": "K2PbO3", "space_group": "Cmc2_1", "property": "electronic permittivity and Born charges", "method": {"name": "HSE06 perturbation theory, with the ions held, on the structure from r²SCAN", "program": "dft", "known_error": "In our tests of HSE06 on 19 crystals without moments, the electronic permittivity was typically 2% from the measured one, and at worst 35% too low."}, "notes": ["The indices and the reflectance, at normal incidence, hold well below the gap and above the vibrations, and the polarisability is by Clausius and Mossotti's relation. A single permittivity is a mean over directions, and the single index and the reflectance follow from the mean electronic permittivity. The principal indices are listed lowest first, and the birefringence is their spread.", "Tensors have x along a and y in the plane of a and b, and a Born tensor is that of the atom at its site's listed position, with a row for each direction of the field. An element's sites are numbered in the structure's order.", "The structure's stability wasn't tested in HSE06.", "The values leave out spin–orbit coupling.", "The remaining notes are on the crystal's structure and ground state.", "A real form can lie above another if it is made at high pressure or temperature. DFT can also misrank two forms, as r²SCAN puts rutile above anatase, and hcp Co above bcc.", "The gap in r²SCAN is typically 20 to 30% too narrow, by our tests."], "values": {"electronic_permittivity": 3.24, "refractive_index": 1.8, "principal_refractive_indices": [1.691, 1.755, 1.942], "birefringence": 0.25, "reflectance_below_the_gap": 0.081, "electronic_polarisability_Å3_per_formula_unit": 11.3, "electronic_permittivity_tensor": [[2.86, 0, 0], [0, 3.08, 0], [0, 0, 3.77]], "born_charges_e": [{"site": "K", "mean": 1.19, "tensor": [[1.28, -0.15, -0.01], [-0.04, 1.19, 0.12], [-0.09, -0.03, 1.11]]}, {"site": "Pb", "mean": 3.28, "tensor": [[2.31, 0, 0], [0, 2.89, 0.02], [0, -0.42, 4.65]]}, {"site": "O1", "mean": -1.75, "tensor": [[-1.4, 0, 0], [0, -2.24, -0.15], [0, 0.09, -1.6]]}, {"site": "O2", "mean": -1.96, "tensor": [[-1.74, 0.12, -0.07], [0.15, -1.51, -0.32], [-0.04, -0.5, -2.63]]}]}, "structure": {"cell": {"a": 10.632, "b": 6.966, "c": 6.007}, "sites": [["K", "8b", 0.1627, 0.1381, 0], ["Pb", "4a", 0, 0.4007, 0.4679], ["O", "4a", 0, 0.1251, 0.3581], ["O", "8b", 0.1332, 0.4656, 0.733]], "relaxed_in": "r²SCAN", "starting_structure": "a calculated one from the Materials Project"}, "ground_state": {"method": "r²SCAN", "program": "dft", "energy_above_hull_meV_per_atom": 29, "magnetic_order": "none"}, "notes_on_the_results": {"notes": ["The remaining notes are on the crystal's structure and ground state.", "The crystal lies 29 meV per atom above another structure of this formula, a measured one (COD 1527292) in space group P6_3/mcm."]}, "run_times": {"this_property": ["HSE06 single point (12 atoms, 3×3×3 k-mesh): 23 s on 16 vCPUs (Intel Xeon).", "HSE06 DFPT permittivity and Born charges with their ground state (12 atoms, 3×3×3 k-mesh, further k-points of its own for the field's response): 2.7 min on 16 vCPUs (Intel Xeon).", "Together these used 49 vCPU-minutes."]}}